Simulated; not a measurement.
{"formula": "C15H17N5S2", "space_group": "P-1", "property": "electric field gradients and quadrupole couplings", "method": {"name": "r²SCAN+rVV10", "program": "dft", "known_error": "In our tests on 74 crystals, 83 quadrupole couplings of various elements lay typically 10% from the measured ones, and within 25% four times in five, though small ones can be far off."}, "notes": ["The gradients are for atoms at rest. Vzz is the tensor's principal value of largest size. A coupling is the size of eQVzz/h, for the isotope's tabulated quadrupole moment Q (Stone, IAEA, INDC(NDS)-0833, 2021). A site's number counts its element's sites in the structure's order.", "Our tests had no ²H, and no ¹⁴N in a molecule. Where water or a CH₃, NH₃ or NH₄ group turns, a measured coupling is an average, and can be far smaller.", "The remaining notes are on the crystal's structure and ground state.", "In a crystal of molecules, the gap in r²SCAN+rVV10 was typically 35 to 45% narrower than by G₀W₀ in our tests."], "caution": "Some of these results are doubtful; see the notes after them.", "structure": {"cell": {"a": 7.6, "b": 8.24, "c": 13.8, "alpha": 73.65, "beta": 81.55, "gamma": 63.84}, "sites": [["C", "2i", 0.0153, 0.2291, 0.475], ["C", "2i", 0.0233, 0.279, 0.7254], ["C", "2i", 0.0399, 0.6962, 0.3766], ["C", "2i", 0.1231, 0.1343, 0.3938], ["C", "2i", 0.1788, 0.227, 0.9418], ["C", "2i", 0.2109, 0.5623, 0.4225], ["C", "2i", 0.2605, 0.3236, 0.0785], ["C", "2i", 0.3139, 0.858, 0.063], ["C", "2i", 0.3143, 1.0022, 0.0992], ["C", "2i", 0.3793, 0.7063, 0.7224], ["C", "2i", 0.3703, 0.6796, 0.1238], ["C", "2i", 0.3769, 0.4231, 0.3822], ["C", "2i", 0.3756, 0.9564, 0.1989], ["C", "2i", 0.4242, 0.639, 0.2228], ["C", "2i", 0.4279, 0.7781, 0.2597], ["H", "2i", 0.0132, 0.1559, 0.7778], ["H", "2i", 0.0302, 0.1059, 0.3537], ["H", "2i", 0.0355, 0.2219, 0.9481], ["H", "2i", 0.0649, 0.5998, 0.2442], ["H", "2i", 0.1766, 0.2568, 0.721], ["H", "2i", 0.1509, 0.3557, 0.14], ["H", "2i", 0.1632, 0.3669, 0.9024], ["H", "2i", 0.2473, 0.0051, 0.4255], ["H", "2i", 0.1805, 0.2235, 0.3375], ["H", "2i", 0.2272, 0.4488, 0.0172], ["H", "2i", 0.2769, 0.1323, 0.8959], ["H", "2i", 0.2705, 0.8847, -0.0132], ["H", "2i", 0.2871, 0.9678, 0.6125], ["H", "2i", 0.3703, 0.571, 0.0943], ["H", "2i", 0.3825, 0.0611, 0.229], ["H", "2i", 0.4055, 0.2835, 0.1063], ["H", "2i", 0.4709, 0.7474, 0.3367], ["N", "2i", 0.0836, 0.1879, 0.5647], ["N", "2i", 0.2599, 0.1784, 0.0398], ["N", "2i", 0.3886, 0.8296, 0.6353], ["N", "2i", 0.466, 0.2475, 0.4299], ["N", "2i", 0.4658, 0.4594, 0.2886], ["S", "2i", 0.2162, 0.7448, 0.8183], ["S", "2i", 0.2115, 0.5847, 0.5431]], "relaxed_in": "r²SCAN+rVV10", "starting_structure": "a measured one from the Crystallography Open Database"}, "values": {"sites": {"C1": {"Vzz_1e21_V_per_m2": -2.53, "asymmetry": 0.34}, "C2": {"Vzz_1e21_V_per_m2": 1.04, "asymmetry": 0.26}, "C3": {"Vzz_1e21_V_per_m2": -2.05, "asymmetry": 0.87}, "C4": {"Vzz_1e21_V_per_m2": 1.29, "asymmetry": 0.53}, "C5": {"Vzz_1e21_V_per_m2": 2.97, "asymmetry": 0.19}, "C6": {"Vzz_1e21_V_per_m2": 1.95, "asymmetry": 0.22}, "C7": {"Vzz_1e21_V_per_m2": 2.81, "asymmetry": 0.18}, "C8": {"Vzz_1e21_V_per_m2": 1.82, "asymmetry": 0.35}, "C9": {"Vzz_1e21_V_per_m2": -2.56, "asymmetry": 0.82}, "C10": {"Vzz_1e21_V_per_m2": -1.83, "asymmetry": 0.39}, "C11": {"Vzz_1e21_V_per_m2": 2.86, "asymmetry": 0.22}, "C12": {"Vzz_1e21_V_per_m2": -1.71, "asymmetry": 0.51}, "C13": {"Vzz_1e21_V_per_m2": 1.59, "asymmetry": 0.33}, "C14": {"Vzz_1e21_V_per_m2": 3.09, "asymmetry": 0.57}, "C15": {"Vzz_1e21_V_per_m2": 2.63, "asymmetry": 0.27}, "H1": {"Vzz_1e21_V_per_m2": 2.68, "asymmetry": 0.04, "isotope": "2H", "quadrupole_coupling_size_MHz": 0.185, "highest_NQR_line_MHz": 0.141}, "H2": {"Vzz_1e21_V_per_m2": 2.72, "asymmetry": 0.05, "isotope": "2H", "quadrupole_coupling_size_MHz": 0.188, "highest_NQR_line_MHz": 0.143}, "H3": {"Vzz_1e21_V_per_m2": 2.65, "asymmetry": 0.07, "isotope": "2H", "quadrupole_coupling_size_MHz": 0.183, "highest_NQR_line_MHz": 0.141}, "H4": {"Vzz_1e21_V_per_m2": 2.84, "asymmetry": 0.05, "isotope": "2H", "quadrupole_coupling_size_MHz": 0.197, "highest_NQR_line_MHz": 0.15}, "H5": {"Vzz_1e21_V_per_m2": 2.77, "asymmetry": 0.04, "isotope": "2H", "quadrupole_coupling_size_MHz": 0.192, "highest_NQR_line_MHz": 0.146}, "H6": {"Vzz_1e21_V_per_m2": 2.64, "asymmetry": 0.06, "isotope": "2H", "quadrupole_coupling_size_MHz": 0.183, "highest_NQR_line_MHz": 0.14}, "H7": {"Vzz_1e21_V_per_m2": 2.73, "asymmetry": 0.09, "isotope": "2H", "quadrupole_coupling_size_MHz": 0.188, "highest_NQR_line_MHz": 0.146}, "H8": {"Vzz_1e21_V_per_m2": 2.77, "asymmetry": 0.05, "isotope": "2H", "quadrupole_coupling_size_MHz": 0.192, "highest_NQR_line_MHz": 0.146}, "H9": {"Vzz_1e21_V_per_m2": 2.81, "asymmetry": 0.05, "isotope": "2H", "quadrupole_coupling_size_MHz": 0.194, "highest_NQR_line_MHz": 0.148}, "H10": {"Vzz_1e21_V_per_m2": 2.72, "asymmetry": 0.1, "isotope": "2H", "quadrupole_coupling_size_MHz": 0.188, "highest_NQR_line_MHz": 0.145}, "H11": {"Vzz_1e21_V_per_m2": 2.7, "asymmetry": 0.07, "isotope": "2H", "quadrupole_coupling_size_MHz": 0.187, "highest_NQR_line_MHz": 0.143}, "H12": {"Vzz_1e21_V_per_m2": 2.87, "asymmetry": 0.09, "isotope": "2H", "quadrupole_coupling_size_MHz": 0.198, "highest_NQR_line_MHz": 0.153}, "H13": {"Vzz_1e21_V_per_m2": 2.32, "asymmetry": 0.21, "isotope": "2H", "quadrupole_coupling_size_MHz": 0.16, "highest_NQR_line_MHz": 0.129}, "H14": {"Vzz_1e21_V_per_m2": 2.92, "asymmetry": 0.06, "isotope": "2H", "quadrupole_coupling_size_MHz": 0.202, "highest_NQR_line_MHz": 0.155}, "H15": {"Vzz_1e21_V_per_m2": 2.97, "asymmetry": 0.1, "isotope": "2H", "quadrupole_coupling_size_MHz": 0.206, "highest_NQR_line_MHz": 0.159}, "H16": {"Vzz_1e21_V_per_m2": 2.62, "asymmetry": 0.07, "isotope": "2H", "quadrupole_coupling_size_MHz": 0.181, "highest_NQR_line_MHz": 0.139}, "H17": {"Vzz_1e21_V_per_m2": 2.87, "asymmetry": 0.07, "isotope": "2H", "quadrupole_coupling_size_MHz": 0.198, "highest_NQR_line_MHz": 0.152}, "N1": {"Vzz_1e21_V_per_m2": -7.14, "asymmetry": 0.08, "Vzz_axis": "at 57° to its shortest bond (to C)", "isotope": "14N", "quadrupole_coupling_size_MHz": 3.53, "highest_NQR_line_MHz": 2.71}, "N2": {"Vzz_1e21_V_per_m2": -10.9, "asymmetry": 0.04, "Vzz_axis": "at 87° to its shortest bond (to C)", "isotope": "14N", "quadrupole_coupling_size_MHz": 5.38, "highest_NQR_line_MHz": 4.09}, "N3": {"Vzz_1e21_V_per_m2": 6.48, "asymmetry": 0.93, "Vzz_axis": "at 77° to the line to its nearest atom, an H", "isotope": "14N", "quadrupole_coupling_size_MHz": 3.2, "highest_NQR_line_MHz": 3.15}, "N4": {"Vzz_1e21_V_per_m2": -8.5, "asymmetry": 0.78, "Vzz_axis": "at 36° to its shortest bond (to C)", "isotope": "14N", "quadrupole_coupling_size_MHz": 4.2, "highest_NQR_line_MHz": 3.97}, "N5": {"Vzz_1e21_V_per_m2": -6.41, "asymmetry": 0.1, "Vzz_axis": "at 84° to its shortest bond (to C)", "isotope": "14N", "quadrupole_coupling_size_MHz": 3.17, "highest_NQR_line_MHz": 2.45}, "S1": {"Vzz_1e21_V_per_m2": 22.3, "asymmetry": 0.57, "isotope": "33S", "quadrupole_coupling_size_MHz": 37.4, "highest_NQR_line_MHz": 19.7}, "S2": {"Vzz_1e21_V_per_m2": 16.1, "asymmetry": 0.54, "isotope": "33S", "quadrupole_coupling_size_MHz": 27.0, "highest_NQR_line_MHz": 14.2}}}, "ground_state": {"method": "r²SCAN+rVV10", "program": "dft", "energy_above_hull_meV_per_atom": 202, "magnetic_order": "none"}, "notes_on_the_results": {"notes": ["By Löwdin's projections, N1's p orbital along the axis of Vzz holds 1.54 electrons, and the two across it 1.18 each on average; N2's p orbital along the axis of Vzz holds 1.63 electrons, and the two across it 1.16 each on average; N4's p orbital along the axis of Vzz holds 1.54 electrons, and the two across it 1.11 each on average. These counts move charge from anions to cations, so they compare only between sites with like neighbours, and to about 0.03 electron. In our tests such counts followed large changes of a gradient, but not always those of about 10%.", "Where the asymmetry is near 1, Vzz's sign and axis say little."]}, "run_times": {"this_property": ["r²SCAN+rVV10 single point with electric field gradients (78 atoms, 75 k-points): 51 s on 16 vCPUs (Intel Xeon).", "r²SCAN+rVV10 single point (78 atoms, 75 k-points): 81 s on 16 vCPUs (Intel Xeon).", "Together these used 35 vCPU-minutes."]}}